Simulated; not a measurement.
{"formula": "Ta4Rh5In", "space_group": "P4/mmm", "property": "relaxed structure and formation energy", "method": {"name": "r²SCAN", "program": "dft", "known_error": "On alloys and other crystals with few anions or none in our tests, it missed measured formation enthalpies by 0.05 eV per atom and volumes by 1.5% on average. Its competing phases and elements may have used any of our builds. Put on one zero, their energies agreed within 0.13 meV per atom in nine of ten, but about one magnetic run in fifty ended in another state."}, "notes": ["A learned potential took the relaxation's first steps, and DFT finished it. No distortion of lower symmetry was looked for, except any that an order of spins or orbitals brings, so the crystal may be unstable against one.", "The values with spin–orbit coupling rest on a further run, with no atom moved. All the others leave it out.", "The hull is built from a list of measured and predicted phases of these elements, in the same method. Most of those were relaxed by a learned potential and then loosely by DFT, which in a few left the potential's cell as it was.", "In our tests the cohesive energies of 22 transition metals missed by 0.4 eV per atom on average, and a compound carries its elements' errors in proportion.", "The states at the Fermi level are averaged over about 0.1 eV.", "A label such as Ta1 counts that element's sites, in the structure's order.", "The formation energy is relative to bcc Ta, fcc Rh and tetragonal In.", "Our list of phases has no other structure of this formula, so none was compared."], "structure": {"cell": {"a": 2.893, "c": 18.871}, "sites": [["Ta", "2g", 0, 0, 0.1001], ["Ta", "2g", 0, 0, 0.3005], ["Rh", "1c", 0.5, 0.5, 0], ["Rh", "2h", 0.5, 0.5, 0.2003], ["Rh", "2h", 0.5, 0.5, 0.3969], ["In", "1b", 0, 0, 0.5]], "relaxed_in": "r²SCAN", "before_relaxation": {"source": "a calculated one from the Alexandria database", "space_group": "P4/mmm", "cell": {"a": 2.926, "c": 18.866}, "sites": [["Ta", "2g", 0, 0, 0.0999], ["Ta", "2g", 0, 0, 0.2998], ["Rh", "1c", 0.5, 0.5, 0], ["Rh", "2h", 0.5, 0.5, 0.1998], ["Rh", "2h", 0.5, 0.5, 0.3967], ["In", "1b", 0, 0, 0.5]]}}, "values": {"formation_energy_eV_per_atom": -0.506, "energy_above_hull_meV_per_atom": 30, "cohesive_energy_eV_per_atom": 6.65, "band_gap_eV": 0.0, "states_at_fermi_level_per_eV_per_atom": 0.67, "unenhanced_sommerfeld_coefficient_mJ_per_K2_per_mol_of_atoms": 1.57, "density_g_per_cm3": 14.23, "volume_Å3_per_atom": 15.79, "magnetic_order": "none", "formation_energy_with_spin_orbit_eV_per_atom": -0.508, "band_gap_with_spin_orbit_eV": 0.0, "states_at_fermi_level_with_spin_orbit_per_eV_per_atom": 0.66, "dimensions_of_bonding": 3, "is_polar": false, "nearest_neighbours_Å": {"Ta–Rh": 2.74, "Rh–In": 2.82}, "neighbours": {"Ta1": "8 Rh (4 at 2.78 and 4 at 2.79 Å) and 4 Ta at 2.89 Å [cuboctahedron]", "Ta2": "8 Rh (4 at 2.74 and 4 at 2.79 Å) and 4 Ta at 2.89 Å [cuboctahedron]", "Rh1": "8 Ta at 2.78 Å and 4 Rh at 2.89 Å [cuboctahedron]", "Rh2": "8 Ta at 2.79 Å and 4 Rh at 2.89 Å [cuboctahedron]", "Rh3": "4 Ta at 2.74 Å, 4 In at 2.82 Å and 4 Rh at 2.89 Å [cuboctahedron]", "In": "8 Rh at 2.82 Å and 4 In at 2.89 Å [cuboctahedron]"}, "shortest_distances_of_other_pairs_Å": {"Ta–In": 3.76}, "lowest_mixture_of_other_formulas": [{"formula": "Ta2Rh2In", "space_group": "I4/mmm", "share_of_atoms": 0.5, "formation_energy_eV_per_atom": -0.481, "structure_is_by_analogy": true}, {"formula": "TaRh2", "space_group": "I4_1/amd", "share_of_atoms": 0.42, "formation_energy_eV_per_atom": -0.633, "structure_is_from": "our own calculations"}, {"formula": "Ta3Rh", "space_group": "Pm-3n", "share_of_atoms": 0.08, "formation_energy_eV_per_atom": -0.364, "structure_is_by_analogy": true}], "energy_above_that_mixture_meV_per_atom": 30}, "notes_on_the_results": {"notes": ["No lower state came from starting with parallel or opposed spins."]}, "run_times": {"relaxation_and_ground_state": ["The learned potential PET-MAD, first guess at the structure, which DFT may not use (10 atoms): 15 s on 4 vCPUs (AMD EPYC).", "r²SCAN single point, 11 runs: from 9 s (10 atoms, 196 k-points, light settings) to 37 s (20 atoms, 98 k-points, spin-polarised, light settings) on 4 vCPUs (AMD EPYC), summing to 4.0 min.", "r²SCAN relaxation (10 atoms, 242 k-points, 5 steps): 25 s on 4 vCPUs (AMD EPYC).", "r²SCAN single point with band energies (10 atoms, 392 k-points, bands at 155 k-points): 12 s on 16 vCPUs (AMD EPYC).", "r²SCAN single point with density of states (10 atoms, 162 k-points, 1,296-point k-mesh for the density of states): 23 s on 4 vCPUs (AMD EPYC).", "r²SCAN+SOC single point with density of states (10 atoms, 162 k-points, 1,296-point k-mesh for the density of states): 24 s on 16 vCPUs (AMD EPYC).", "Together these used 30 vCPU-minutes."]}}